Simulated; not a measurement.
{"formula": "CdZnSe2", "space_group": "P-4m2", "property": "vacancy", "of": {"defect": "Cd vacancy", "charge": 0}, "method": {"name": "r²SCAN+rVV10 supercell, relaxed in a fixed cell", "program": "dft", "known_error": "In 25 pure metals the vacancy's energy was 0.3 eV from the measured one on average and up to 1.1 eV off, and five vacancies other than O's in compounds with a gap were 0.2 to 1.1 eV too low; no alloy or metallic compound was checked, and of magnetic compounds only two oxides, whose O vacancies were 0.3 and 0.9 eV too high."}, "notes": ["It is in a supercell of 64 atoms that repeats every 11.9 Å.", "In the compound the chemical potential of Cd is at most its element's, and wherever it is lower, the vacancy costs less by as much.", "A hybrid might put the form with bonded anions lowest, since a functional without exact exchange favours holes that are spread out. HSE with 34.5% exact exchange and spin–orbit coupling puts the Te–Te pair of CdTe's Cd vacancy 0.52 eV under the tetrahedral form (Kavanagh et al., arXiv:2103.00984).", "This functional tends to spread holes that may really be localised, with a distortion and a deep level, and no starting structure was made to localise a single one.", "Only the neutral defect was calculated, though in a crystal with a gap a charged one may cost less.", "The remaining notes are on the crystal's structure and ground state.", "The gap in r²SCAN+rVV10 is typically 20 to 30% too narrow, by our tests."], "caution": "Some of these results are doubtful; see the notes after them.", "structure": {"cell": {"a": 4.125, "c": 5.939}, "sites": [["Cd", "1a", 0, 0, 0], ["Zn", "1c", 0.5, 0.5, 0.5], ["Se", "2g", 0, 0.5, 0.2739]], "relaxed_in": "r²SCAN+rVV10", "starting_structure": "a calculated one from the Materials Project"}, "values": {"formation_energy_with_its_atom_put_in_its_element_eV": 3.51, "the_same_with_no_atom_moved_eV": 3.94, "element_as": "hcp Cd (space group P6_3/mmc)", "change_of_net_moment_muB": 0.0}, "ground_state": {"method": "r²SCAN+rVV10", "program": "dft", "energy_above_hull_meV_per_atom": 14, "magnetic_order": "none"}, "notes_on_the_results": {"notes": ["Relaxing moves the nearest atoms: 4 Se by 0.26 Å inwards.", "The crystal's gap in r²SCAN+rVV10 is 1.30 eV, and the vacancy leaves 2.0 holes in the valence band or near it. Electrons or holes crowd the band of so small a cell, and an estimate of that, 0.12 eV, has been taken off the energy. Even so, the vacancy's energy can lie 0.5 eV from a lone one's.", "A learned potential (PET-OMat) gave DFT its first guess, and found no other low minimum by pushing the atoms around this vacancy. Two further starting structures for DFT had a new bond between two of the vacancy's anions. Those gave no clearly lower form. Also relaxed: the same site from a starting structure with bonded anions, 0.20 eV higher (its largest move is Se's 0.98 Å and its shortest new contact is Se–Se at 2.42 Å); the same site from a starting structure with bonded anions, 0.39 eV higher (its largest move is Se's 0.83 Å and its shortest new contact is Se–Se at 2.46 Å).", "The remaining notes are on the crystal's structure and ground state.", "Another structure of this formula, one built by analogy in space group I-42d, lies 10 meV per atom below the crystal."]}, "run_times": {"this_property": ["The learned potential PET-OMat, relaxations of a supercell with a vacancy (63 atoms, 1 defect position): 46 s on 16 vCPUs (AMD EPYC).", "r²SCAN+rVV10 relaxation in a fixed cell, 4 runs (4 k-points): from 31 s (63 atoms, 4 steps) to 73 s (63 atoms, 6 steps) on 16 vCPUs (AMD EPYC), summing to 3.6 min.", "r²SCAN+rVV10 single point, 7 runs (63 atoms): from 46 s (4 k-points, spin-polarised) to 75 s (3×3×3 k-mesh) on 16 vCPUs (AMD EPYC), summing to 6.8 min.", "r²SCAN+rVV10 single point, 3 runs: from 5 s (4 atoms, 64 k-points) to 79 s (63 atoms, 4 k-points) on 4 vCPUs (AMD EPYC), summing to 96 s.", "Together these used 3.1 vCPU-hours.", "Its runs, timed or not, include those on the perfect crystal, but not any shared ones behind its element's energy."]}}